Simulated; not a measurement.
{"formula": "Y3Si", "space_group": "Pnma", "property": "relaxed structure and formation energy", "method": {"name": "r²SCAN", "program": "dft", "known_error": "On alloys and other crystals with few anions or none in our tests, it missed measured formation enthalpies by 0.05 eV per atom and volumes by 1.5% on average. Its competing phases and elements may have used one too. Put on one zero, their energies agreed within 0.13 meV per atom in nine of ten, but about one magnetic run in fifty ended in another state."}, "notes": ["A learned potential took the relaxation's first steps, and DFT finished it. No distortion of lower symmetry was looked for, except any that an order of spins or orbitals brings, so the crystal may be unstable against one.", "The hull is built from a list of measured and predicted phases of these elements, in the same method. Most of those were relaxed by a learned potential and then loosely by DFT, which in a few left the potential's cell as it was.", "In our tests the cohesive energies of 22 transition metals missed by 0.4 eV per atom on average, and a compound carries its elements' errors in proportion.", "The states at the Fermi level are averaged over about 0.1 eV.", "A label such as Y1 counts that element's sites, in the structure's order.", "The formation energy is relative to hcp Y (ferromagnetic in r²SCAN, unlike the real metal; the moments lower it by about 40 meV per atom) and diamond Si.", "r²SCAN can give a metal moments that are too large, or that the real one lacks, and can choose the wrong order."], "caution": "Some of these results are doubtful; see the notes after them.", "values": {"formation_energy_eV_per_atom": -0.498, "energy_above_hull_meV_per_atom": 24, "cohesive_energy_eV_per_atom": 4.76, "band_gap_eV": 0.0, "states_at_fermi_level_per_eV_per_atom": 0.41, "unenhanced_sommerfeld_coefficient_mJ_per_K2_per_mol_of_atoms": 0.96, "density_g_per_cm3": 4.36, "volume_Å3_per_atom": 28.07, "magnetic_order": "ferromagnetic", "kind_of_order_is_decided_in_this_method": false, "net_moment_μB_per_formula_unit": 1.1, "dimensions_of_bonding": 3, "is_polar": false, "nearest_neighbours_Å": {"Y–Si": 2.92}, "neighbours": {"Y1": "2 Si at 2.92 and 2.99 Å (140° apart) and 8 Y at 3.54 to 3.73 Å", "Y2": "3 Si (1 at 2.95, 1 at 2.96 and 1 at 3.18 Å) and 8 Y at 3.49 to 3.73 Å", "Si": "8 Y at 2.92 to 3.18 Å [1 more Y at 3.81 Å]"}, "lowest_mixture_of_other_formulas": [{"formula": "Y5Si3", "space_group": "P6_3/mcm", "share_of_atoms": 0.667, "formation_energy_eV_per_atom": -0.784, "structure_is_from": "the Materials Project"}, {"formula": "Y", "share_of_atoms": 0.333}], "energy_above_that_mixture_meV_per_atom": 24}, "structure": {"cell": {"a": 7.669, "b": 9.226, "c": 6.348}, "sites": [["Y", "4c", 0.0331, 0.25, 0.1347], ["Y", "8d", 0.1769, 0.0578, 0.6516], ["Si", "4c", 0.376, 0.25, 0.9346]], "relaxed_in": "r²SCAN", "before_relaxation": {"source": "a calculated one from the Open Quantum Materials Database", "space_group": "Pnma", "cell": {"a": 7.697, "b": 9.153, "c": 6.284}, "sites": [["Y", "4c", 0.0321, 0.25, 0.1271], ["Y", "8d", 0.1775, 0.057, 0.6501], ["Si", "4c", 0.3785, 0.25, 0.937]]}}, "notes_on_the_results": {"notes": ["Learned potentials relaxed some other structures of this formula and put them higher, and DFT didn't calculate them. The nearest is in space group Pm-3m, and is estimated to lie about 250 meV per atom higher.", "The relaxed crystal is itself among the listed phases, one from OQMD.", "The magnetic order is undecided, since the lowest states are too close to rank with confidence."]}, "run_times": {"relaxation_and_ground_state": ["The learned potential PET-MAD, first guess at the structure, which DFT may not use (16 atoms): 14 s on 4 vCPUs (Intel Xeon).", "r²SCAN single point, 2 runs (16 atoms): 29 s (120 k-points, light settings) and 38 s (24 k-points, spin-polarised) on 4 vCPUs (Intel Xeon).", "r²SCAN single point, 38 runs (spin-polarised): from 14 s (16 atoms, 120 k-points, light settings) to 2.1 min (32 atoms, 54 k-points, light settings) on 16 vCPUs (AMD EPYC), summing to 33 min.", "r²SCAN relaxation, 2 runs (spin-polarised): 22 s (16 atoms, 90 k-points, 5 steps) and 2.3 min (32 atoms, 96 k-points, 4 steps) on 16 vCPUs (AMD EPYC).", "r²SCAN single point with band energies (16 atoms, 192 k-points, bands at 116 k-points, spin-polarised): 53 s on 16 vCPUs (AMD EPYC).", "Together these used 9.8 vCPU-hours."]}}